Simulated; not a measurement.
{"material": "amorphous Si₀.₆Zn₀.₄O₁.₆ on 4H-SiC", "family": "amorphous insulators on GaN and silicon carbide", "design": {"channel": "4H-SiC", "host": "Si", "guest": "Zn", "share": 0.4, "nitrogen": 0}, "what": "one cell of amorphous Si₀.₆Zn₀.₄O₁.₆", "formula": "Zn19O75Si28", "method": "Quenched from the melt with the learned potential PET-MAD, which also gave the vibrations, and relaxed with its cell in r²SCAN (our DFT code). The gap with vibrations is from one snapshot, so its difference from the gap at rest is noisy. A gap is at Γ. It passes over one filled level for every 20 anions, and up to as many empty ones that are spread over fewer than ten atoms. The optical permittivity is from r²SCAN in VASP.", "check_against_measurements": {"summary": "Barriers for holes were compared with 18 photoemission values from three groups, mostly of simple oxides on GaN. A change of insulator within one group's values was 0.63 eV off, against 1.03 eV for predicting no change, but among the metal oxides alone it was hardly better than predicting no change. Barriers for electrons failed the same check (1.6 eV off, no better than no change), and oxynitrides, the interface's own dipole and the other properties are unchecked.", "properties": {"barrier for holes": {"bar": "missed, with an error in a change of 0.63 eV, where 0.5 was allowed and predicting no change gives 1.03", "least_change_taken_as_resolved": "0.65 eV"}}, "failed": {"barrier for electrons": "an error in a change of 1.63 eV, against a bar of 0.50 and 1.60 for predicting no change"}}, "known_limit": "Against 12 measured cases on GaN and SiC, ten of this method's conduction edges were within about 0.8 eV, as often high as low. MgO's was about 3 eV too low, and that of an oxide of Al and Ti 1.5 eV too high. So a change in the barrier for electrons between insulators was no better than predicting none.", "caveats": ["By our own rule, a cell is partly crystallised if its cations' strongest Bragg peak is over half a perfect crystal's. Glassy ones have 0.15 to 0.4 of it, and some lie between.", "The hybrid's gaps of these glasses can miss those of real films by about 2 eV either way. Silica's is 9.9 eV against a measured 8.9 (Afanas'ev and Stesmans, 2000), and MgO's barriers on GaN are 2.3 eV for holes and 0.1 for electrons, against a measured 1.2 and 2.8 (Supardan and colleagues, 2019)."], "quench_ps": 13.8, "partly_crystallised": false, "density_g_cm3": 3.066, "optical_permittivity_zz": 2.448, "gap_ev": {"r2scan": 3.587, "hse06": 4.868, "dielectric_dependent_pbe0": 7.262, "dielectric_dependent_pbe0_with_vibrations": 7.04}, "cations": {"Si": {"anions_around": 4.0, "median_bond_angstrom": 1.622}, "Zn": {"anions_around": 3.737, "median_bond_angstrom": 1.968}}, "largest_force_left_ev_angstrom": 0.06, "structure_from_learned_potential": {"lattice_angstrom": [[12.079, 0.0, 0.0], [0.0, 12.079, 0.0], [0.0, 0.0, 12.079]], "sites_fractional": [["O", 0.9716, 0.5727, 0.0656], ["O", 0.7377, 0.0806, 0.2089], ["O", 0.4038, 0.2881, 0.1837], ["O", 0.3926, 0.9181, 0.3539], ["Si", 0.7181, 0.0908, 0.5514], ["O", 0.6632, 0.757, 0.6719], ["Si", 0.5013, 0.1332, 0.6096], ["O", 0.9581, 0.3647, 0.0401], ["Si", 0.2899, 0.9661, 0.2799], ["O", 0.3802, 0.5857, 0.4286], ["O", 0.5372, 0.2399, 0.5383], ["O", 0.3825, 0.6857, 0.0271], ["Zn", 0.3208, 0.7921, 0.7141], ["O", 0.0268, 0.7317, 0.9279], ["Si", 0.778, 0.9869, 0.9267], ["O", 0.3156, 0.0884, 0.8488], ["Si", 0.7235, 0.4579, 0.8366], ["Si", 0.6637, 0.6296, 0.6427], ["Si", 0.9369, 0.0287, 0.5243], ["Si", 0.0716, 0.9249, 0.3612], ["Zn", 0.5451, 0.9804, 0.9792], ["O", 0.0955, 0.2396, 0.1889], ["Zn", 0.3439, 0.9393, 0.5125], ["Si", 0.278, 0.5714, 0.3428], ["O", 0.0821, 0.741, 0.1312], ["Si", 0.3889, 0.1859, 0.2722], ["Zn", 0.7186, 0.8939, 0.6878], ["O", 0.7721, 0.3603, 0.7602], ["Si", 0.8359, 0.507, 0.4917], ["O", 0.9079, 0.9681, 0.961], ["O", 0.6906, 0.2725, 0.0944], ["Si", 0.4215, 0.171, 0.85], ["O", 0.3947, 0.3013, 0.8602], ["O", 0.3208, 0.0794, 0.2145], ["O", 0.6994, 0.1265, 0.4257], ["O", 0.808, 0.988, 0.5583], ["Zn", 0.4897, 0.6224, 0.8947], ["Si", 0.0872, 0.4793, 0.4852], ["O", 0.383, 0.086, 0.5718], ["O", 0.1623, 0.5581, 0.4053], ["O", 0.4604, 0.7775, 0.4872], ["O", 0.6808, 0.5591, 0.76], ["Zn", 0.4073, 0.3301, 0.4977], ["Si", 0.0237, 0.0123, 0.9095], ["O", 0.7489, 0.1067, 0.9847], ["O", 0.6302, 0.4076, 0.9197], ["O", 0.5043, 0.4861, 0.1645], ["O", 0.2602, 0.6707, 0.2535], ["O", 0.2405, 0.446, 0.7975], ["O", 0.0103, 0.9828, 0.2604], ["O", 0.6054, 0.6374, 0.0169], ["Si", 0.4322, 0.4068, 0.2454], ["Zn", 0.6317, 0.4789, 0.0674], ["O", 0.7868, 0.4716, 0.1412], ["O", 0.1737, 0.7234, 0.7654], ["O", 0.7433, 0.3054, 0.3059], ["O", 0.9954, 0.0593, 0.64], ["O", 0.8197, 0.3845, 0.5467], ["O", 0.2308, 0.8299, 0.9446], ["Zn", 0.6037, 0.2577, 0.9654], ["Zn", 0.0587, 0.0787, 0.1544], ["Si", 0.8847, 0.4779, 0.0388], ["Zn", 0.6045, 0.2633, 0.3844], ["O", 0.7633, 0.1904, 0.6277], ["Zn", 0.4825, 0.6504, 0.1441], ["O", 0.1044, 0.7964, 0.3384], ["Si", 0.0278, 0.1648, 0.7139], ["O", 0.4916, 0.3818, 0.3639], ["O", 0.2641, 0.9163, 0.6423], ["O", 0.5488, 0.596, 0.5777], ["O", 0.965, 0.5355, 0.4854], ["O", 0.6099, 0.8954, 0.3748], ["O", 0.422, 0.7739, 0.8395], ["O", 0.6837, 0.9033, 0.9837], ["Zn", 0.2648, 0.0013, 0.9759], ["O", 0.4528, 0.5069, 0.801], ["Si", 0.5014, 0.8239, 0.3638], ["Si", 0.9794, 0.7065, 0.0515], ["Si", 0.9789, 0.2951, 0.153], ["Zn", 0.1656, 0.2809, 0.3329], ["O", 0.5088, 0.1437, 0.308], ["O", 0.8987, 0.1855, 0.1358], ["O", 0.7925, 0.5073, 0.3629], ["Si", 0.763, 0.1628, 0.1077], ["Zn", 0.8291, 0.1595, 0.3308], ["O", 0.3118, 0.2323, 0.3736], ["Si", 0.17, 0.7652, 0.2261], ["O", 0.9336, 0.1303, 0.4408], ["O", 0.5047, 0.1355, 0.9528], ["Si", 0.4336, 0.6512, 0.5344], ["O", 0.0031, 0.9235, 0.4752], ["O", 0.7665, 0.5953, 0.5621], ["O", 0.861, 0.7583, 0.073], ["Si", 0.8281, 0.3038, 0.6528], ["Zn", 0.1893, 0.3477, 0.6669], ["O", 0.6033, 0.0401, 0.6006], ["Si", 0.3638, 0.7967, 0.9585], ["O", 0.8208, 0.5001, 0.9236], ["O", 0.3408, 0.6583, 0.6284], ["Zn", 0.6227, 0.0309, 0.3081], ["O", 0.079, 0.9184, 0.8304], ["O", 0.2428, 0.8769, 0.1915], ["O", 0.3582, 0.362, 0.6463], ["O", 0.1573, 0.1935, 0.6906], ["Zn", 0.2603, 0.0659, 0.6902], ["O", 0.0081, 0.1265, 0.8416], ["O", 0.761, 0.99, 0.7972], ["O", 0.3103, 0.4627, 0.27], ["Si", 0.1242, 0.7947, 0.8635], ["O", 0.4989, 0.737, 0.2679], ["O", 0.1115, 0.0362, 0.0111], ["Si", 0.8086, 0.4145, 0.269], ["Si", 0.3689, 0.4093, 0.7771], ["O", 0.1961, 0.9873, 0.3762], ["O", 0.4973, 0.1563, 0.7414], ["O", 0.9374, 0.3739, 0.2539], ["Zn", 0.2146, 0.5799, 0.7095], ["O", 0.0951, 0.3532, 0.4464], ["O", 0.4048, 0.9172, 0.0101], ["O", 0.9553, 0.2743, 0.6858], ["O", 0.1312, 0.4847, 0.6112], ["Zn", 0.7171, 0.745, 0.0254]]}, "structure_after_r2scan": {"lattice_angstrom": [[12.03, 0.003, -0.097], [0.003, 12.185, 0.157], [-0.097, 0.157, 11.93]], "sites_fractional": [["O", 0.9745, 0.5715, 0.0676], ["O", 0.7358, 0.0775, 0.2061], ["O", 0.4002, 0.2927, 0.1808], ["O", 0.3916, 0.922, 0.3523], ["Si", 0.7196, 0.0905, 0.5546], ["O", 0.6694, 0.7563, 0.662], ["Si", 0.5036, 0.1321, 0.6135], ["O", 0.9622, 0.3649, 0.041], ["Si", 0.2876, 0.9701, 0.2767], ["O", 0.3771, 0.5819, 0.432], ["O", 0.5384, 0.2395, 0.5411], ["O", 0.3812, 0.6836, 0.0267], ["Zn", 0.3178, 0.7941, 0.7102], ["O", 0.0264, 0.7322, 0.9287], ["Si", 0.7811, 0.9849, 0.928], ["O", 0.3155, 0.0883, 0.8513], ["Si", 0.7262, 0.4572, 0.8341], ["Si", 0.6667, 0.6298, 0.6363], ["Si", 0.9403, 0.0303, 0.5242], ["Si", 0.0716, 0.925, 0.3636], ["Zn", 0.5474, 0.9825, 0.9855], ["O", 0.0947, 0.2351, 0.1948], ["Zn", 0.3398, 0.9472, 0.5092], ["Si", 0.2773, 0.5707, 0.3405], ["O", 0.0787, 0.7423, 0.1364], ["Si", 0.3851, 0.1883, 0.269], ["Zn", 0.7279, 0.888, 0.6876], ["O", 0.7716, 0.3573, 0.7616], ["Si", 0.833, 0.5051, 0.4859], ["O", 0.9111, 0.9673, 0.968], ["O", 0.6929, 0.2695, 0.0893], ["Si", 0.4218, 0.1696, 0.8535], ["O", 0.4, 0.3002, 0.8614], ["O", 0.3174, 0.0834, 0.2091], ["O", 0.6979, 0.1254, 0.4263], ["O", 0.8117, 0.9901, 0.5602], ["Zn", 0.4843, 0.6235, 0.8941], ["Si", 0.087, 0.4777, 0.4851], ["O", 0.3843, 0.0865, 0.5748], ["O", 0.1597, 0.5518, 0.3979], ["O", 0.4551, 0.7755, 0.4855], ["O", 0.6859, 0.5583, 0.7541], ["Zn", 0.4081, 0.331, 0.4992], ["Si", 0.0253, 0.0109, 0.912], ["O", 0.7509, 0.1047, 0.9792], ["O", 0.6318, 0.4109, 0.9185], ["O", 0.5071, 0.4871, 0.1633], ["O", 0.2614, 0.6758, 0.2556], ["O", 0.242, 0.4448, 0.8002], ["O", 0.0066, 0.9785, 0.2594], ["O", 0.6043, 0.6394, 0.0154], ["Si", 0.4308, 0.4087, 0.2425], ["Zn", 0.632, 0.4828, 0.064], ["O", 0.7888, 0.4684, 0.1364], ["O", 0.1716, 0.7248, 0.7659], ["O", 0.7396, 0.3031, 0.3036], ["O", 0.0001, 0.0636, 0.6396], ["O", 0.8156, 0.3846, 0.5456], ["O", 0.2314, 0.8305, 0.9447], ["Zn", 0.5962, 0.2641, 0.9647], ["Zn", 0.055, 0.0776, 0.1542], ["Si", 0.8889, 0.4773, 0.0372], ["Zn", 0.6025, 0.2623, 0.3842], ["O", 0.7649, 0.1898, 0.6291], ["Zn", 0.485, 0.6508, 0.1461], ["O", 0.1095, 0.7987, 0.3451], ["Si", 0.0298, 0.167, 0.7148], ["O", 0.4896, 0.381, 0.3637], ["O", 0.2601, 0.92, 0.6392], ["O", 0.5482, 0.5966, 0.5768], ["O", 0.963, 0.5297, 0.477], ["O", 0.6076, 0.8962, 0.3768], ["O", 0.422, 0.7768, 0.8384], ["O", 0.6851, 0.9041, 0.986], ["Zn", 0.2678, 0.0003, 0.9824], ["O", 0.4537, 0.5072, 0.8026], ["Si", 0.4987, 0.8256, 0.3633], ["Si", 0.9789, 0.7048, 0.0532], ["Si", 0.9788, 0.292, 0.1552], ["Zn", 0.1589, 0.2724, 0.3427], ["O", 0.5064, 0.1453, 0.305], ["O", 0.8989, 0.1836, 0.1347], ["O", 0.788, 0.5041, 0.3559], ["Si", 0.763, 0.1595, 0.1027], ["Zn", 0.8256, 0.1575, 0.3279], ["O", 0.3101, 0.23, 0.3725], ["Si", 0.1694, 0.7691, 0.2293], ["O", 0.9367, 0.1301, 0.4355], ["O", 0.504, 0.1353, 0.9607], ["Si", 0.4305, 0.6505, 0.5354], ["O", 0.0062, 0.9249, 0.4799], ["O", 0.7662, 0.5953, 0.5529], ["O", 0.8598, 0.7538, 0.0732], ["Si", 0.8271, 0.3034, 0.6539], ["Zn", 0.1875, 0.3507, 0.6672], ["O", 0.6055, 0.0401, 0.6057], ["Si", 0.3648, 0.7971, 0.9586], ["O", 0.8262, 0.4998, 0.9187], ["O", 0.3394, 0.6592, 0.6311], ["Zn", 0.6194, 0.032, 0.3083], ["O", 0.0768, 0.9194, 0.8306], ["O", 0.2391, 0.8815, 0.1899], ["O", 0.358, 0.3649, 0.6464], ["O", 0.1594, 0.1965, 0.6936], ["Zn", 0.2597, 0.0668, 0.6906], ["O", 0.0075, 0.1258, 0.8431], ["O", 0.7693, 0.983, 0.796], ["O", 0.3114, 0.4684, 0.264], ["Si", 0.1234, 0.7959, 0.8636], ["O", 0.4953, 0.7431, 0.265], ["O", 0.1147, 0.0342, 0.0141], ["Si", 0.8071, 0.4102, 0.2663], ["Si", 0.3704, 0.4099, 0.778], ["O", 0.1954, 0.9911, 0.3745], ["O", 0.4995, 0.1537, 0.7465], ["O", 0.9362, 0.3672, 0.2567], ["Zn", 0.2132, 0.582, 0.7138], ["O", 0.1024, 0.3499, 0.4595], ["O", 0.4082, 0.9136, 0.0128], ["O", 0.9563, 0.2759, 0.6856], ["O", 0.1288, 0.4907, 0.613], ["Zn", 0.7148, 0.7459, 0.0266]]}, "run_times": ["r²SCAN and HSE06 on the channel's crystal in our DFT code (8 atoms): 8 s on 16 vCPUs (Intel Xeon).", "melt, quench and vibrations of the glass with PET-MAD, 6 runs (122 atoms): 2,697 to 2,878 s each on 4 vCPUs (AMD EPYC).", "r²SCAN relaxation of the glass in our DFT code, 6 runs (122 atoms): 126 to 571 s each on 16 vCPUs (AMD EPYC).", "levels of the glass in our DFT code, once with HSE06 and twice with dielectric-dependent PBE0, 6 runs (122 atoms): 327 to 567 s each on 16 vCPUs (AMD EPYC, Intel Xeon).", "melt and quench of the insulator on the channel with PET-MAD, 10 runs (297 atoms): 1,307 to 3,585 s each on 16 vCPUs (AMD EPYC).", "r²SCAN relaxation of the stack in our DFT code, 10 runs (393 atoms): 208 to 593 s each on 16 vCPUs (Intel Xeon)."]}